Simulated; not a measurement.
{"formula": "Ca3PdAu3", "space_group": "C2/m", "property": "electric field gradients and quadrupole couplings", "method": {"name": "r²SCAN", "program": "our DFT code", "known_error": "These runs use's own PAW data, which differ from the ground state's."}, "notes": ["The gradients are for atoms at rest. Vzz is the tensor's principal value of largest size. A coupling is the size of eQVzz/h, for the isotope's tabulated quadrupole moment Q (Stone, IAEA, INDC(NDS)-0833, 2021). A site's number counts its element's sites in the structure's order.", "Spin–orbit coupling is left out, which can move the gradients at and beside Au. In our tests it moved some heavy elements' by next to nothing, and Bi's in Bi₂Se₃ by over half."], "caution": "Some of these results are doubtful; see the notes after them.", "structure": {"cell": {"a": 10.882, "b": 4.128, "c": 15.375, "beta": 106.76}, "sites": [["Ca", "4i", 0.0282, 0, 0.389], ["Ca", "4i", 0.1084, 0, 0.9228], ["Ca", "4i", 0.2394, 0, 0.2379], ["Pd", "4i", 0.2785, 0, 0.6252], ["Au", "4i", 0.3664, 0, 0.4606], ["Au", "4i", 0.3866, 0, 0.9231], ["Au", "4i", 0.4865, 0, 0.7727]], "relaxed_in": "r²SCAN", "starting_structure": "a calculated one from the Alexandria database"}, "values": {"sites": {"Ca1": {"Vzz_1e21_V_per_m2": 1.82, "asymmetry": 0.27, "isotope": "43Ca", "quadrupole_coupling_size_MHz": 1.79, "highest_NQR_line_MHz": 0.381}, "Ca2": {"Vzz_1e21_V_per_m2": -0.7, "asymmetry": 0.45, "isotope": "43Ca", "quadrupole_coupling_size_MHz": 0.689, "highest_NQR_line_MHz": 0.145}, "Ca3": {"Vzz_1e21_V_per_m2": 0.89, "asymmetry": 0.33, "isotope": "43Ca", "quadrupole_coupling_size_MHz": 0.883, "highest_NQR_line_MHz": 0.187}, "Pd": {"Vzz_1e21_V_per_m2": -5.08, "asymmetry": 0.97, "isotope": "105Pd", "quadrupole_coupling_size_MHz": 81.1, "highest_NQR_line_MHz": 21.6}, "Au1": {"Vzz_1e21_V_per_m2": -14.9, "asymmetry": 0.7, "Vzz_axis": "towards a neighbouring Au", "isotope": "197Au", "quadrupole_coupling_size_MHz": 198, "highest_NQR_line_MHz": 107}, "Au2": {"Vzz_1e21_V_per_m2": 8.65, "asymmetry": 0.73, "Vzz_axis": "along b", "isotope": "197Au", "quadrupole_coupling_size_MHz": 114, "highest_NQR_line_MHz": 62.0}, "Au3": {"Vzz_1e21_V_per_m2": -22.4, "asymmetry": 0.64, "Vzz_axis": "towards a neighbouring Pd", "isotope": "197Au", "quadrupole_coupling_size_MHz": 296, "highest_NQR_line_MHz": 158}}}, "ground_state": {"method": "r²SCAN", "program": "our DFT code", "energy_above_hull_meV_per_atom": 26, "magnetic_order": "none"}, "notes_on_the_results": {"notes": ["At Au2, a coarser mesh of k-points changes the gradient by 7%.", "By Löwdin's projections in our DFT code, Au1's d orbitals hold 9.72 electrons, and dxy + dx²−y² − (dxz + dyz)/2 − dz² is +0.01, with z along the axis of Vzz; Au2's d orbitals hold 9.73 electrons, and dxy + dx²−y² − (dxz + dyz)/2 − dz² is −0.01, with z along the axis of Vzz; Au3's d orbitals hold 9.71 electrons, and dxy + dx²−y² − (dxz + dyz)/2 − dz² is +0.02, with z along the axis of Vzz. These counts move charge from anions to cations, so they compare only between sites with like neighbours, and to about 0.03 electron. A positive imbalance makes Vzz more positive, but uneven p orbitals, which aren't counted, often outweigh it.", "The gradient at Pd is what is left of large parts that cancel. In our repeats of gradients over 0.3 × 10²¹ V/m² that passed our other checks, our DFT code's and VASP's sizes differed by over a quarter at 3 of 36 sites of Pd.", "The gradient at Au1, Au2 and Au3 is less sure than the known error says. Those of linear gold(I) were 11 to 38% too small, and those of square-planar gold(III) up to 1.9 mm/s off, most of all where the measured one is near zero.", "At Ca1, Ca2, Ca3 and Pd, a coarser mesh of k-points may change the gradient by up to a quarter, or by 0.04 × 10²¹ V/m² where it is small.", "Where the asymmetry is near 1, Vzz's sign and axis say little."]}, "run_times": {"this_property": ["Our DFT code, r²SCAN single point with electric field gradients (14 atoms, 720 k-points): 69 s on 16 vCPUs (Intel Xeon).", "Our DFT code, r²SCAN single point with electric field gradients on a coarser k-mesh as a check (14 atoms, 288 k-points): 2.1 min on 4 vCPUs (Intel Xeon).", "Our DFT code, r²SCAN single point (14 atoms, 288 k-points): 19 s on 16 vCPUs (AMD EPYC).", "Together these used 32 vCPU-minutes."]}}